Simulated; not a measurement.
{"series": "Cu(111) | about 7.5 F atoms per nm² | another conductor", "what_changes": "that conductor, and with it the match of the lattices", "about": "These values are gathered from the members' own records, and the series may have further members that aren't given here. A pair of members is compared in the methods that have both. The methods disagree on it if two put it in opposite orders, each by more than any stated margin, and it's otherwise too close to tell if one is within that margin. Signs are counted likewise. A percentage is null where the mean size is within the margin. Agreement between methods doesn't show that they're right.", "quantities": [{"quantity": "the specific resistance at 300 K, in fΩ m²", "methods_and_checks": [{"for": ["Cu(111)", "Mo(110)", "Ru(0001)", "W(110)"], "about": "Landauer transmission at zero bias between perfect leads, by plane-wave DFT, with every method on one structure. The value is 1/G − (1/G₁ + 1/G₂)/2, where G₁ and G₂ are the ballistic conductances of the two leads alone. A join with foreign atoms is in the lowest form that was found with the conductors' faces free to rearrange, and not as a process would leave it. Leads of one conductor are aligned or twinned, so their clean join has no ordinary grain boundary and little or no resistance, whereas two conductors' has its own. Its values can differ twofold between nearly tied forms, or between repeats. This method missed its lab check. On sharp joins of 27 pairs of elemental metals, the main method differed from the resistances measured in cold, mostly sputtered multilayers by a factor of 1.8 on average, with 16 too high, and several off by over threefold. A magnet counted by a quarter of the sum of its two spins' resistances. Without the 4 pairs that mix most in those samples the mean factor was 1.6. Where two pairs' measurements differ by over 75%, it ordered them rightly 83% of the time. Through a layer of h-BN it was many orders of magnitude under the one measurement, whose transferred sheet may not have been in clean contact. We found no usable measurement for a conducting liner, a residue or a compound's join."}, {"for": ["Co(0001)"], "about": "Landauer transmission at zero bias between perfect leads, by plane-wave DFT, with every method on one structure. The value is 1/G − (1/G₁ + 1/G₂)/2, where G₁ and G₂ are the ballistic conductances of the two leads alone. In a magnet each spin's resistance is found alone, and the two are combined in parallel. A join with foreign atoms is in the lowest form that was found with the conductors' faces free to rearrange, and not as a process would leave it. Leads of one conductor are aligned or twinned, so their clean join has no ordinary grain boundary and little or no resistance, whereas two conductors' has its own. Its values can differ twofold between nearly tied forms, or between repeats. This method missed its lab check. On sharp joins of 27 pairs of elemental metals, the main method differed from the resistances measured in cold, mostly sputtered multilayers by a factor of 1.8 on average, with 16 too high, and several off by over threefold. A magnet counted by a quarter of the sum of its two spins' resistances. Without the 4 pairs that mix most in those samples the mean factor was 1.6. Where two pairs' measurements differ by over 75%, it ordered them rightly 83% of the time. Through a layer of h-BN it was many orders of magnitude under the one measurement, whose transferred sheet may not have been in clean contact. We found no usable measurement for a conducting liner, a residue or a compound's join."}], "members": [{"member": "Cu(111)", "note": "It has 7.5 per nm². From the bottom up, the repeat's layers of atoms around the F are 12 Cu / 12 Cu / 7 Cu + 5 F / 12 Cu / 12 Cu, with 2.0, 2.1, 2.1 and 2.0 Å between their mean heights. The plane there that the fewest bonds between the leads' atoms cross has 57% as many as in the lower crystal, counting a bond as fading from 2.6 to 2.91 Å. Other forms, in r²SCAN: 1.11 (0.00 J/m² higher) and 1.12 (0.02 J/m² higher).", "r²SCAN": 1.11, "PBEsol": 1.05, "LAK": 1.14}, {"member": "Co(0001)"}, {"member": "Mo(110)", "note": "It has 7.8 per nm². 11:14 cells of Mo:Cu, with their closest rows 4° apart and strains of up to 1.7%. From the bottom up, the repeat's layers of atoms around the F are 11 Mo / 11 Mo / 7 Cu + 6 F (over 0.7 Å) / 14 Cu, with 2.2, 1.9 and 2.3 Å between their mean heights. The plane there that the fewest bonds between the leads' atoms cross has 57% as many as in the lower crystal, counting a bond as fading from 2.77 to 3.09 Å. Other forms, in r²SCAN: 2.02 (0.01 J/m² higher) and 1.94 (0.01 J/m² higher).", "r²SCAN": 1.97, "PBEsol": 1.86, "LAK": 2.05}, {"member": "Ru(0001)", "note": "It has 6.8 per nm². 13:12 cells of Cu:Ru, with their closest rows 16° apart and strains of up to 1.4%. From the bottom up, the repeat's layers of atoms around the F are 13 Cu / 13 Cu / 9 Cu + 4 F / 12 Cu + 1 F / 12 Ru, with 2.0, 2.0, 2.1 and 2.2 Å between their mean heights. The plane there that the fewest bonds between the leads' atoms cross has 68% as many as in the lower crystal, counting a bond as fading from 2.72 to 3.04 Å. Other forms, in r²SCAN: 2.08 (0.00 J/m² higher) and 2.14 (0.03 J/m² higher).", "r²SCAN": 1.71, "PBEsol": 1.69, "LAK": 1.72}, {"member": "W(110)", "note": "It has 7.0 per nm². 14:18 cells of W:Cu, with their closest rows 6° apart and strains of up to 1.3%. From the bottom up, the repeat's layers of atoms around the F are 14 W / 13 W / 10 Cu + 6 F (over 1.1 Å) / 1 F / 18 Cu / 18 Cu, with 2.2, 2.0, 1.1, 1.2 and 2.1 Å between their mean heights. The plane there that the fewest bonds between the leads' atoms cross has 84% as many as in the lower crystal, counting a bond as fading from 2.82 to 3.15 Å. Other forms, in r²SCAN: 2.27 (0.02 J/m² higher) and 2.82 (0.03 J/m² higher).", "r²SCAN": 2.19, "PBEsol": 2.02, "LAK": 2.39, "PBEsol+SOC": 2.24}]}, {"quantity": "the least work of separation that was found, with the foreign atoms free to take either face, in J/m²", "methods_and_checks": ["Plane-wave DFT, at 0 K, with the other methods as single points. A join with foreign atoms is in the lowest form that was found with the conductors' faces free to rearrange, and not as a process would leave it. Leads of one conductor are aligned or twinned, so their clean join has no ordinary grain boundary and little or no resistance, whereas two conductors' has its own. Its values can differ twofold between nearly tied forms, or between repeats. The work of separation is the least that was found for a cut at the join, with the foreign atoms free to take any place on either face, so a fast crack may need more. The leads' atoms only relax after each such move, though that can rebuild a face. None comes from or goes to the bulk on parting, so the faces keep any vacancies of the join. Works of adhesion missed our lab check, on 12 similar pairs, nearly all with Cu. Clean cells at 0 K differed from the measurements, most of which were made hot, by 99% of their size on average (10 too high)."], "members": [{"member": "Cu(111)", "note": "It has 7.5 per nm². From the bottom up, the repeat's layers of atoms around the F are 12 Cu / 12 Cu / 7 Cu + 5 F / 12 Cu / 12 Cu, with 2.0, 2.1, 2.1 and 2.0 Å between their mean heights. The plane there that the fewest bonds between the leads' atoms cross has 57% as many as in the lower crystal, counting a bond as fading from 2.6 to 2.91 Å. On parting, 1 Cu of the leads moved by over 1 Å (up to 2.7), and the work includes whatever that rebuilding gains.", "r²SCAN": 1.47, "PBEsol": 1.47, "RPBE": 0.62}, {"member": "Co(0001)"}, {"member": "Mo(110)", "note": "It has 7.8 per nm². 11:14 cells of Mo:Cu, with their closest rows 4° apart and strains of up to 1.7%. From the bottom up, the repeat's layers of atoms around the F are 11 Mo / 11 Mo / 7 Cu + 6 F (over 0.7 Å) / 14 Cu, with 2.2, 1.9 and 2.3 Å between their mean heights. The plane there that the fewest bonds between the leads' atoms cross has 57% as many as in the lower crystal, counting a bond as fading from 2.77 to 3.09 Å.", "r²SCAN": 1.74, "PBEsol": 1.78, "RPBE": 1.06}, {"member": "Ru(0001)", "note": "It has 6.8 per nm². 13:12 cells of Cu:Ru, with their closest rows 16° apart and strains of up to 1.4%. From the bottom up, the repeat's layers of atoms around the F are 13 Cu / 13 Cu / 9 Cu + 4 F / 12 Cu + 1 F / 12 Ru, with 2.0, 2.0, 2.1 and 2.2 Å between their mean heights. The plane there that the fewest bonds between the leads' atoms cross has 68% as many as in the lower crystal, counting a bond as fading from 2.72 to 3.04 Å. On parting, 2 Cu of the leads moved by over 1 Å (up to 1.3), and the work includes whatever that rebuilding gains.", "r²SCAN": 1.53, "PBEsol": 1.53, "RPBE": 0.66}, {"member": "W(110)", "note": "It has 7.0 per nm². 14:18 cells of W:Cu, with their closest rows 6° apart and strains of up to 1.3%. From the bottom up, the repeat's layers of atoms around the F are 14 W / 13 W / 10 Cu + 6 F (over 1.1 Å) / 1 F / 18 Cu / 18 Cu, with 2.2, 2.0, 1.1, 1.2 and 2.1 Å between their mean heights. The plane there that the fewest bonds between the leads' atoms cross has 84% as many as in the lower crystal, counting a bond as fading from 2.82 to 3.15 Å. On parting, 1 Cu of the leads moved by over 1 Å (up to 1.0), and the work includes whatever that rebuilding gains.", "r²SCAN": 1.89, "PBEsol": 1.92, "RPBE": 1.11}]}]}